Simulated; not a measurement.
{"formula": "LiRh", "space_group": "P-6m2", "property": "surface energy and work function", "of": {"face": "(1 0 -1 1)", "terminations": ["Li, with Rh at 0.34 Å beneath it as cut", "Rh, with Li at 0.34 Å beneath it as cut"]}, "method": {"name": "r²SCAN on a slab", "program": "dft", "known_error": "In our r²SCAN tests on four faces of Fe and Ni, work functions were 0.25 to 1.0 eV too low, and Fe's mean surface energy matched measurement; other magnets' are untested."}, "notes": ["The slab was started in the crystal's magnetic order, and no other was tried at the face.", "The surface stress is rough: in our test on one face of a metal, it went from 0.8 to 1.9 N/m with the mesh and the thickness.", "The moments are sizes, for each element's outermost atoms, however deep those lie. Each is within a sphere whose radius is about 0.4 of its atom's shortest bond, so a change in that bond at the face changes the value by that alone.", "The cut breaks 23.2 Li–Rh (2.65 Å), 15.4 Li–Li (2.65 Å) and 15.4 Rh–Rh (2.65 Å) bonds per nm², for the two new faces together.", "The slab's two sides differ, so its energy and stress are their means, and any pair of numbers is in the order of the terminations.", "The slab is bare and stoichiometric. A learned potential (PET-OMat) chose its cut and starting positions, from which r²SCAN relaxed it, with its middle held. A reconstruction may have been missed, and no other thickness was tried."], "caution": "The crystal's structure or ground state is in some doubt; see the notes after the results.", "values": {"mean_surface_energy_J_per_m2": 1.5, "work_function_eV": [3.7, 4.21], "mean_tensile_surface_stress_averaged_over_directions_N_per_m": 1.1, "outer_atoms_move_out_from_slab_middle_A": [{"Li": 0.21}, {"Rh": -0.09}], "moment_within_spheres_of_topmost_atoms_μB": [{"Rh": 0.45}, {"Rh": 0.53}], "their_moment_within_spheres_in_the_crystal_μB": [{"Rh": 0.36}, {"Rh": 0.36}]}, "structure": {"cell": {"a": 2.646, "c": 4.328}, "sites": [["Li", "1a", 0, 0, 0], ["Rh", "1d", "1/3", "2/3", 0.5]], "relaxed_in": "r²SCAN", "starting_structure": "a calculated one from the Materials Project", "slab": {"atoms": 24, "thickness_A": 12.2, "surface_cell": {"a": 2.65, "b": 9.79, "gamma": 90.0}}}, "ground_state": {"method": "r²SCAN", "program": "dft", "energy_above_hull_meV_per_atom": 0, "magnetic_order": "antiferromagnetic", "kind_of_order_is_decided_in_this_method": false}, "notes_on_the_results": {"notes": ["The remaining notes are on the crystal's structure and ground state.", "The magnetic order is undecided, since the lowest states are too close to rank with confidence. DFT often gives a metal weak moments that the real one lacks, so this one's may not be real.", "The ground state leaves out spin–orbit coupling, which is strong on Rh, and can change or remove the moments, and with them the order and any gap."]}, "run_times": {"this_property": ["The learned potential PET-OMat, first guess at the structure, which DFT may not use (4 atoms): 8 s on 4 vCPUs (Intel Xeon).", "The learned potential PET-OMat, screening and relaxations of candidate slabs, 3 runs (at most 96 atoms): from 43 s (1 face) to 2.9 min (12 faces) on 16 vCPUs, summing to 4.5 min.", "r²SCAN relaxation in a fixed cell, 3 runs (spin-polarised, cell with vacuum, 4 steps): from 28 s (20 atoms, 70 k-points) to 44 s (24 atoms, 56 k-points) on 16 vCPUs (AMD EPYC), summing to 1.7 min.", "r²SCAN single point, 4 runs (spin-polarised): from 18 s (8 atoms, 2,016 k-points) to 48 s (16 atoms, 252 k-points, cell with vacuum) on 16 vCPUs (AMD EPYC), summing to 2.6 min.", "r²SCAN single point, 2 runs (4 atoms, spin-polarised): 51 s (4,263 k-points) and 1.8 min (4,032 k-points) on 4 vCPUs (AMD EPYC).", "Together these used 2.5 vCPU-hours.", "These runs were for 3 cuts of its faces together."]}}